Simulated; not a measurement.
{"formula": "Li4Cr2Sn3V3O16", "space_group": "P1", "property": "relaxed structure and formation energy", "method": {"name": "r²SCAN+U (U = 1 eV on Cr and 1 eV on V)", "program": "dft", "known_error": "On oxides and halides with a U in our tests, it missed measured formation enthalpies by 0.03 eV per atom and volumes by 1% on average. Its competing phases and elements may have used any of our builds. Put on one zero, their energies agreed within 0.13 meV per atom in nine of ten, but about one magnetic run in fifty ended in another state."}, "notes": ["A learned potential took the relaxation's first steps, and DFT finished it. No distortion of lower symmetry was looked for, except any that an order of spins or orbitals brings, so the crystal may be unstable against one.", "The values with spin–orbit coupling rest on a further run, with no atom moved and the spins started along c. All the others leave it out.", "The hull is built from a list of measured and predicted phases of these elements, in the same method. Most of those were relaxed by a learned potential and then loosely by DFT, which in a few left the potential's cell as it was.", "The energies of the metals with a U, and of O₂, F₂ and Cl₂, each have a shift that is fitted to measured formation enthalpies.", "A label such as Li1 counts that element's sites, in the structure's order.", "In our tests on oxides, the gap in r²SCAN with a U missed measured ones by 0.5 eV on average, and was about as often too wide as too narrow.", "r²SCAN+U can choose the wrong magnetic order, or give one to a crystal that really has none."], "caution": "Some of these results are doubtful; see the notes after them.", "values": {"formation_energy_eV_per_atom": -2.233, "energy_above_hull_meV_per_atom": 72, "band_gap_eV": 0.98, "gap_is_direct": false, "least_direct_gap_eV": 0.99, "density_g_per_cm3": 4.98, "volume_Å3_per_atom": 10.68, "magnetic_order": "ferrimagnetic", "kind_of_order_is_decided_in_this_method": false, "net_moment_μB_per_formula_unit": 1.0, "formation_energy_with_spin_orbit_eV_per_atom": -2.23, "band_gap_with_spin_orbit_eV": 0.97, "dimensions_of_bonding": 3, "is_polar": true, "nearest_neighbours_Å": {"Li–O": 1.74, "V–O": 1.81, "Cr–O": 2.01, "Sn–O": 2.02}, "neighbours": {"Li1 and Li2": "4 O at 1.74 to 2.10 Å [LiO₄ tetrahedron, uneven bonds, angles 95 to 127°]", "Li3 and Li4": "4 O at 1.93 to 2.13 Å [LiO₄, with angles of 100 to 117°]", "Cr1 and Cr2": "6 O at 2.01 to 2.08 Å [CrO₆ octahedron, angles 78 to 96°]", "Sn1, Sn2 and Sn3": "6 O at 2.02 to 2.11 Å [SnO₆ octahedron, angles 78 to 101°]", "V1": "6 O at 1.81 to 2.13 Å [VO₆ octahedron, uneven bonds, angles 77 to 100°]", "V2 and V3": "6 O at 1.96 to 2.17 Å [VO₆ octahedron, uneven bonds, angles 78 to 103°]", "O1 and O12": "1 Li at 1.74 to 1.95 Å, 2 Sn at 2.02 to 2.04 Å and 1 V at 2.03 to 2.06 Å", "O2 and O6": "1 Li at 1.74 to 1.93 Å, 2 V at 1.94 to 2.05 Å and 1 Sn at 2.03 to 2.04 Å", "O3, O4, O7, O9, O11, O13, O14 and O16": "1 Li at 1.94 to 2.05 Å, 1 Cr at 2.01 to 2.08 Å, 1 V at 1.97 to 2.03 Å and 1 Sn at 2.07 to 2.11 Å", "O5 and O10": "1 Cr at 2.05 to 2.07 Å, 2 Sn at 2.08 Å and 1 Li at 1.99 to 2.10 Å", "O8": "2 V at 1.81 and 2.17 Å, 1 Cr at 2.06 Å and 1 Li at 2.13 Å", "O15": "1 Li at 1.92 Å, 2 V at 1.96 and 2.13 Å and 1 Cr at 2.08 Å"}, "shortest_distances_of_other_pairs_Å": {"Li–V": 2.63, "Li–Sn": 2.78, "V–V": 2.9, "Sn–Sn": 2.97, "Sn–V": 2.97, "Cr–V": 3.0, "Cr–Sn": 3.1, "Li–Li": 3.34, "Li–Cr": 3.35}, "lowest_mixture_of_other_formulas": [{"formula": "SnO2", "space_group": "P4_2/mnm", "share_of_atoms": 0.321, "formation_energy_eV_per_atom": -1.968, "structure_is_from": "the Materials Project"}, {"formula": "LiCrO2", "space_group": "R-3m", "share_of_atoms": 0.286, "formation_energy_eV_per_atom": -2.41, "structure_is_from": "the Materials Project"}, {"formula": "V2O3", "space_group": "C2/c", "share_of_atoms": 0.179, "formation_energy_eV_per_atom": -2.517, "structure_is_from": "the Materials Project"}, {"formula": "Li3VO4", "space_group": "Pmn2_1", "share_of_atoms": 0.143, "formation_energy_eV_per_atom": -2.5, "structure_is_from": "the Materials Project"}, {"formula": "LiVO2", "space_group": "R-3m", "share_of_atoms": 0.071, "formation_energy_eV_per_atom": -2.481, "structure_is_from": "the Materials Project"}], "energy_above_that_mixture_meV_per_atom": 72}, "structure": {"cell": {"a": 6.017, "b": 6.026, "c": 9.505, "alpha": 89.76, "beta": 89.77, "gamma": 60.24}, "sites": [["Li", "1a", 0, 0, 0], ["Li", "1a", 0.0199, 0.9887, 0.4908], ["Li", "1a", 0.352, 0.2979, 0.5936], ["Li", "1a", 0.6935, 0.6114, 0.0991], ["Cr", "1a", 0.3511, 0.2979, 0.0065], ["Cr", "1a", 0.6909, 0.629, 0.5031], ["Sn", "1a", 0.1835, 0.6266, 0.2778], ["Sn", "1a", 0.3569, 0.7966, 0.7777], ["Sn", "1a", 0.8498, 0.7975, 0.7776], ["V", "1a", 0.2164, 0.1175, 0.2712], ["V", "1a", 0.6847, 0.1443, 0.285], ["V", "1a", 0.8492, 0.3052, 0.7765], ["O", "1a", 0.0199, 0.9662, 0.6735], ["O", "1a", 0.0272, 0.9734, 0.1824], ["O", "1a", 0.063, 0.4329, 0.1463], ["O", "1a", 0.1753, 0.1405, 0.8887], ["O", "1a", 0.1797, 0.6426, 0.9], ["O", "1a", 0.3423, 0.2948, 0.3909], ["O", "1a", 0.3519, 0.8087, 0.389], ["O", "1a", 0.4865, 0.0066, 0.1522], ["O", "1a", 0.5034, 0.4331, 0.1477], ["O", "1a", 0.5392, 0.9271, 0.6421], ["O", "1a", 0.5443, 0.4821, 0.6457], ["O", "1a", 0.6832, 0.6353, 0.8947], ["O", "1a", 0.6873, 0.1392, 0.8897], ["O", "1a", 0.8455, 0.8154, 0.3911], ["O", "1a", 0.8621, 0.2978, 0.3818], ["O", "1a", 0.9784, 0.4833, 0.6464]], "relaxed_in": "r²SCAN+U (U = 1 eV on Cr and 1 eV on V)", "before_relaxation": {"source": "a calculated one from the Materials Project", "space_group": "P1", "cell": {"a": 6.098, "b": 6.122, "c": 9.676, "alpha": 89.63, "beta": 89.69, "gamma": 60.23}, "sites": [["Li", "1a", 0, 0, 0], ["Li", "1a", 0.0061, 0.9921, 0.4919], ["Li", "1a", 0.3446, 0.3096, 0.5964], ["Li", "1a", 0.6824, 0.6311, 0.1019], ["Cr", "1a", 0.3458, 0.3057, 0.0088], ["Cr", "1a", 0.6839, 0.6392, 0.5048], ["Sn", "1a", 0.1798, 0.6381, 0.2779], ["Sn", "1a", 0.3504, 0.8066, 0.7785], ["Sn", "1a", 0.8431, 0.8068, 0.7787], ["V", "1a", 0.1903, 0.1403, 0.278], ["V", "1a", 0.673, 0.1478, 0.2823], ["V", "1a", 0.8427, 0.3148, 0.7788], ["O", "1a", 0.0119, 0.9776, 0.6753], ["O", "1a", 0.018, 0.984, 0.1827], ["O", "1a", 0.0545, 0.4451, 0.1488], ["O", "1a", 0.1705, 0.1474, 0.8899], ["O", "1a", 0.1731, 0.6528, 0.9003], ["O", "1a", 0.3324, 0.308, 0.3918], ["O", "1a", 0.3419, 0.8221, 0.3905], ["O", "1a", 0.4747, 0.0208, 0.1569], ["O", "1a", 0.4976, 0.4452, 0.1489], ["O", "1a", 0.5327, 0.9366, 0.6428], ["O", "1a", 0.5364, 0.492, 0.6482], ["O", "1a", 0.677, 0.6447, 0.8955], ["O", "1a", 0.6822, 0.146, 0.8912], ["O", "1a", 0.8399, 0.8218, 0.3913], ["O", "1a", 0.8597, 0.3036, 0.383], ["O", "1a", 0.9722, 0.493, 0.6488]]}}, "notes_on_the_results": {"notes": ["Through its 4 O, each Li shares edges with 0 to 2 Sn and 0 to 2 V, and corners with 3 Cr, 1 to 5 Sn and 1 to 5 V. Through its 6 O, Cr1 shares edges with 1 Sn and 2 V, and corners with 6 Li, 4 Sn and 2 V. Through its 6 O, Cr2 shares edges with 2 Sn and 1 V, and corners with 6 Li, 2 Sn and 4 V. Through its 6 O, Sn1 shares edges with 1 Li, 1 Cr and 4 V, and corners with 4 Li and 2 Cr. Through their 6 O, Sn2 and Sn3 each share edges with 1 Li, 1 Cr, 2 Sn and 2 V, and corners with 4 Li and 2 Cr. Through their 6 O, V1 and V2 each share edges with 1 Li, 1 Cr, 2 Sn and 2 V, and corners with 4 Li and 2 Cr. Through its 6 O, V3 shares edges with 1 Li, 1 Cr and 4 Sn, and corners with 4 Li and 2 Cr.", "The formation energy is relative to bcc Li, Cr's fitted energy, grey Sn, V's fitted energy and O₂'s fitted energy.", "No other structure of this formula was found to lie lower.", "The magnetic order is undecided, since the lowest states are too close to rank with confidence.", "The gap depends on the order: in r²SCAN+U and on the same k-points, another state, with opposed spins and no net moment, has a gap that is 0.06 eV wider.", "Occupations of the d shells' natural orbitals, out of 1 for each spin, with U = 1 eV on Cr and 1 eV on V: Cr1, majority 0.98 × 3, 0.31, 0.29 and minority 0.23, 0.21, 0.08, 0.07 × 2; Cr2, majority 0.98 × 3, 0.31 × 2 and minority 0.22 × 2, 0.08, 0.07 × 2; V1, majority 0.98, 0.37, 0.31, 0.26, 0.22 and minority 0.31, 0.29, 0.18, 0.15, 0.09; V2, majority 0.98, 0.92, 0.29, 0.23, 0.17 and minority 0.23, 0.21, 0.12, 0.07, 0.06. Other sites are left out.", "The electrons with a U may settle in several states, and this is the lowest that a search found in this cell.", "The band gap is indirect, from the zone-boundary point k = (0, 0.5, 0) to Γ. Both edges of the gap belong to the majority spin. The least direct gap within one spin lies at the zone-boundary point k = (0, 0.5, 0). Here k is in the reciprocal axes of the conventional cell."]}, "run_times": {"relaxation_and_ground_state": ["The learned potential PET-OMat, first guess at the structure, which DFT may not use (28 atoms): 14 s on 4 vCPUs (AMD EPYC).", "r²SCAN+U single point, 90 runs: from 12 s (28 atoms, 48 k-points, spin-polarised, light settings) to 3.2 min (56 atoms, 72 k-points, spin-polarised) on 16 vCPUs, summing to 69 min.", "r²SCAN+U search for the lowest filling of the orbitals, 2 runs (28 atoms, 12 k-points, spin-polarised, light settings): 58 s to 6.8 min each on 4 vCPUs (Intel Xeon).", "r²SCAN+U relaxation, 6 runs (spin-polarised): from 1.9 min (28 atoms, 144 k-points, 2 steps) to 4.0 min (28 atoms, 144 k-points, 6 steps) on 16 vCPUs, summing to 16 min.", "r²SCAN+U single point with band energies, 4 runs (28 atoms, spin-polarised): from 38 s (48 k-points, bands at 19 k-points) to 2.2 min (144 k-points, bands at 44 k-points) on 16 vCPUs (Intel Xeon), summing to 6.5 min.", "r²SCAN+U+SOC single point with band energies (28 atoms, 48 k-points, bands at 19 k-points): 1.9 min on 16 vCPUs (Intel Xeon).", "Together these used 25 vCPU-hours."]}}